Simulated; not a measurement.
{"formula": "Ag2ZrF6", "space_group": "P2_1/c", "property": "elastic stiffness", "method": {"name": "r²SCAN, from the stresses under strains of about 1% with the atoms relaxed, at 0 K", "program": "dft", "known_error": "In our tests of r²SCAN on semiconductors and insulators without moments, the bulk modulus was typically 6% from the measured one (167 crystals), and the shear modulus 4%, mostly too high (57)."}, "notes": ["The constants are the independent ones, in Voigt's notation, with x along a and y in the plane of a and b.", "The first three moduli are a polycrystal's, as Hill's means of Reuss's and Voigt's bounds, and they give the sound speeds and the Debye temperature. The hydrostatic bulk modulus is a single crystal's, in the limit of zero pressure. The minimum conductivity is Cahill's estimate of what vibrations alone would carry in the same solid fully disordered, at high temperature, and isn't the crystal's.", "An elastically stable crystal can still have unstable vibrations.", "The remaining notes are on the crystal's structure and ground state.", "r²SCAN puts Cu's and Ag's filled d levels too high, so such a compound's gap is typically 1 to 2 eV too narrow, and can close."], "caution": "The crystal's structure or ground state is in some doubt; see the notes after the results.", "structure": {"cell": {"a": 5.923, "b": 6.027, "c": 9.687, "beta": 118.16}, "sites": [["Ag", "4e", 0.3236, 0.0721, 0.7697], ["Zr", "2a", 0, 0, 0], ["F", "4e", 0.0371, 0.106, 0.2069], ["F", "4e", 0.2445, 0.7531, 0.6079], ["F", "4e", 0.3136, 0.1794, 0.0401]], "relaxed_in": "r²SCAN", "starting_structure": "a calculated one from the Alexandria database"}, "values": {"bulk_modulus_GPa": 17.6, "shear_modulus_GPa": 5.1, "young_modulus_GPa": 14.0, "poisson_ratio": 0.37, "elastically_stable": true, "elastic_constants_GPa": {"C11": 25.1, "C12": 19.6, "C13": 13.8, "C22": 28.8, "C23": 17.8, "C33": 20.4, "C44": 6.2, "C55": 7.3, "C66": 6.1, "C15": 4.9, "C25": 5.3, "C35": 3.8, "C46": 0.6}, "density_g_per_cm3": 4.59, "hydrostatic_bulk_modulus_GPa": 15.6, "bulk_modulus_bounds_GPa": [15.6, 19.6], "shear_modulus_bounds_GPa": [4.8, 5.5], "universal_anisotropy_index": 0.97, "bulk_over_shear_modulus": 3.44, "young_moduli_along_x_y_z_GPa": [11.2, 9.5, 9.1], "linear_compressibilities_along_x_y_z_per_TPa": [25.8, 0.51, 38.1], "longitudinal_sound_speed_km_per_s": 2.31, "transverse_sound_speed_km_per_s": 1.06, "mean_sound_speed_km_per_s": 1.19, "debye_temperature_K": 138, "minimum_lattice_thermal_conductivity_W_per_m_K": 0.37}, "ground_state": {"method": "r²SCAN", "program": "dft", "energy_above_hull_meV_per_atom": 80, "magnetic_order": "none"}, "notes_on_the_results": {"notes": ["The remaining notes are on the crystal's structure and ground state.", "The crystal lies 80 meV per atom above another structure of this formula, one built by analogy with a form of K₂ZrF₆, in space group C2/c."]}, "run_times": {"this_property": ["r²SCAN relaxation in a fixed cell for the elastic constants, 9 runs (18 atoms, 60 k-points): from 9 s (1 step) to 22 s (4 steps) on 16 vCPUs (Intel Xeon), summing to 2.4 min."]}}